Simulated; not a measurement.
{"formula": "C4H10Cl2N6O4Zn", "space_group": "P2_1/c", "property": "electric field gradients and quadrupole couplings", "method": {"name": "r²SCAN+rVV10", "program": "dft", "known_error": "In our tests on 74 crystals, 83 quadrupole couplings of various elements lay typically 10% from the measured ones, and within 25% four times in five, though small ones can be far off."}, "notes": ["The gradients are for atoms at rest. Vzz is the tensor's principal value of largest size. A coupling is the size of eQVzz/h, for the isotope's tabulated quadrupole moment Q (Stone, IAEA, INDC(NDS)-0833, 2021). A site's number counts its element's sites in the structure's order.", "Our tests had no ²H, and no ¹⁴N in a molecule. Where water or a CH₃, NH₃ or NH₄ group turns, a measured coupling is an average, and can be far smaller.", "The remaining notes are on the crystal's structure and ground state.", "In a crystal of molecules, the gap in r²SCAN+rVV10 was typically 35 to 45% narrower than by G₀W₀ in our tests."], "caution": "Some of these results are doubtful; see the notes after them.", "values": {"sites": {"Zn": {"Vzz_1e21_V_per_m2": -4.32, "asymmetry": 0.91, "isotope": "67Zn", "quadrupole_coupling_size_MHz": 12.8, "highest_NQR_line_MHz": 3.42}, "C1": {"Vzz_1e21_V_per_m2": 2.49, "asymmetry": 0.57}, "C2": {"Vzz_1e21_V_per_m2": 2.48, "asymmetry": 0.59}, "O1": {"Vzz_1e21_V_per_m2": 12.5, "asymmetry": 0.74, "isotope": "17O", "quadrupole_coupling_size_MHz": 7.71, "highest_NQR_line_MHz": 2.13}, "O2": {"Vzz_1e21_V_per_m2": 12.1, "asymmetry": 0.86, "isotope": "17O", "quadrupole_coupling_size_MHz": 7.52, "highest_NQR_line_MHz": 2.03}, "N1": {"Vzz_1e21_V_per_m2": -7.08, "asymmetry": 0.39, "isotope": "14N", "quadrupole_coupling_size_MHz": 3.5, "highest_NQR_line_MHz": 2.96}, "N2": {"Vzz_1e21_V_per_m2": -8.11, "asymmetry": 0.35, "isotope": "14N", "quadrupole_coupling_size_MHz": 4.01, "highest_NQR_line_MHz": 3.36}, "N3": {"Vzz_1e21_V_per_m2": -7.57, "asymmetry": 0.33, "isotope": "14N", "quadrupole_coupling_size_MHz": 3.74, "highest_NQR_line_MHz": 3.11}, "H1": {"Vzz_1e21_V_per_m2": 3.2, "asymmetry": 0.19, "isotope": "2H", "quadrupole_coupling_size_MHz": 0.221, "highest_NQR_line_MHz": 0.176}, "H2": {"Vzz_1e21_V_per_m2": 3.38, "asymmetry": 0.18, "isotope": "2H", "quadrupole_coupling_size_MHz": 0.234, "highest_NQR_line_MHz": 0.186}, "H3": {"Vzz_1e21_V_per_m2": 2.98, "asymmetry": 0.25, "isotope": "2H", "quadrupole_coupling_size_MHz": 0.206, "highest_NQR_line_MHz": 0.168}, "H4": {"Vzz_1e21_V_per_m2": 3.24, "asymmetry": 0.18, "isotope": "2H", "quadrupole_coupling_size_MHz": 0.224, "highest_NQR_line_MHz": 0.178}, "H5": {"Vzz_1e21_V_per_m2": 3.47, "asymmetry": 0.18, "isotope": "2H", "quadrupole_coupling_size_MHz": 0.24, "highest_NQR_line_MHz": 0.19}, "Cl": {"Vzz_1e21_V_per_m2": 3.24, "asymmetry": 0.52, "Vzz_axis": "towards a neighbouring Zn", "isotope": "35Cl", "quadrupole_coupling_size_MHz": 6.41, "highest_NQR_line_MHz": 3.34}}}, "structure": {"cell": {"a": 8.063, "b": 7.267, "c": 11.399, "beta": 126.57}, "sites": [["Zn", "2a", 0, 0, 0], ["C", "4e", 0.1585, 0.1624, 0.4498], ["C", "4e", 0.2334, 0.0482, 0.874], ["O", "4e", 0.0798, 0.2333, 0.5063], ["O", "4e", 0.1474, 0.5611, 0.4066], ["N", "4e", 0.1726, 0.5186, 0.9438], ["N", "4e", 0.2384, 0.2368, 0.8916], ["N", "4e", 0.3276, 0.5104, 0.3169], ["H", "4e", 0.102, 0.6002, 0.9743], ["H", "4e", 0.2295, 0.5746, 0.893], ["H", "4e", 0.2914, 0.1859, 0.3451], ["H", "4e", 0.3269, 0.6473, 0.2978], ["H", "4e", 0.4072, 0.0727, 0.7953], ["Cl", "4e", 0.3337, 0.556, 0.7445]], "relaxed_in": "r²SCAN+rVV10", "starting_structure": "a measured one from the Crystallography Open Database"}, "ground_state": {"method": "r²SCAN+rVV10", "program": "dft", "energy_above_hull_meV_per_atom": 22, "magnetic_order": "none"}, "notes_on_the_results": {"notes": ["By Löwdin's projections, Cl's p orbital along the axis of Vzz holds 1.88 electrons, and the two across it 1.90 each on average. These counts move charge from anions to cations, so they compare only between sites with like neighbours, and to about 0.03 electron. In our tests an imbalance of under 0.2 electron followed the gradient poorly.", "Where the asymmetry is near 1, Vzz's sign and axis say little."]}, "run_times": {"this_property": ["r²SCAN+rVV10 single point with electric field gradients (54 atoms, 80 k-points): 23 s on 16 vCPUs (Intel Xeon).", "r²SCAN+rVV10 single point (54 atoms, 80 k-points): 47 s on 16 vCPUs (Intel Xeon).", "Together these used 19 vCPU-minutes."]}}